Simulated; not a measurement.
{"formula": "TaRh6Zn5", "space_group": "Cmmm", "property": "electric field gradients and quadrupole couplings", "method": {"name": "r²SCAN", "program": "dft", "known_error": "In our tests on 74 crystals, 83 quadrupole couplings of various elements lay typically 10% from the measured ones, and within 25% four times in five, though small ones can be far off."}, "notes": ["The gradients are for atoms at rest. Vzz is the tensor's principal value of largest size. A coupling is the size of eQVzz/h, for the isotope's tabulated quadrupole moment Q (Stone, IAEA, INDC(NDS)-0833, 2021). A site's number counts its element's sites in the structure's order.", "Spin–orbit coupling is left out, which can move the gradients at and beside Ta. In our tests it moved some heavy elements' by next to nothing, and Bi's in Bi₂Se₃ by over half."], "caution": "Some of these results are doubtful; see the notes after them.", "structure": {"cell": {"a": 4.271, "b": 12.729, "c": 6.044}, "sites": [["Ta", "2a", 0, 0, 0], ["Rh", "4l", 0, 0.5, 0.2523], ["Rh", "8n", 0, 0.1665, 0.2512], ["Zn", "2d", 0, 0, 0.5], ["Zn", "4i", 0, 0.3319, 0], ["Zn", "4j", 0, 0.3337, 0.5]], "relaxed_in": "r²SCAN", "starting_structure": "a calculated one from the Alexandria database"}, "values": {"sites": {"Ta": {"Vzz_1e21_V_per_m2": -1.19, "asymmetry": 0.13, "isotope": "181Ta", "quadrupole_coupling_size_MHz": 91.4, "highest_NQR_line_MHz": 19.5}, "Rh1": {"Vzz_1e21_V_per_m2": -3.86, "asymmetry": 0.36}, "Rh2": {"Vzz_1e21_V_per_m2": 4.43, "asymmetry": 0.02}, "Zn1": {"Vzz_1e21_V_per_m2": 1.57, "asymmetry": 0.13, "Vzz_axis": "along a", "isotope": "67Zn", "quadrupole_coupling_size_MHz": 4.63, "highest_NQR_line_MHz": 1.39}, "Zn2": {"Vzz_1e21_V_per_m2": 0.3, "asymmetry": 0.97, "Vzz_axis": "along c", "isotope": "67Zn", "quadrupole_coupling_size_MHz": 0.872, "highest_NQR_line_MHz": 0.232}, "Zn3": {"Vzz_1e21_V_per_m2": -0.65, "asymmetry": 0.72, "Vzz_axis": "along a", "isotope": "67Zn", "quadrupole_coupling_size_MHz": 1.92, "highest_NQR_line_MHz": 0.533}}}, "ground_state": {"method": "r²SCAN", "program": "dft", "energy_above_hull_meV_per_atom": 0, "magnetic_order": "none"}, "notes_on_the_results": {"notes": ["At Zn2, a coarser mesh of k-points changes the gradient by 11%.", "At Zn3, a coarser mesh of k-points changes the gradient by 7%.", "At Ta, Rh1 and Rh2, a coarser mesh of k-points may change the gradient by up to a quarter, or by 0.04 × 10²¹ V/m² where it is small.", "Where the asymmetry is near 1, Vzz's sign and axis say little."]}, "run_times": {"this_property": ["r²SCAN single point with electric field gradients (12 atoms, 1,152 k-points): 18 s on 16 vCPUs (AMD EPYC).", "r²SCAN single point with electric field gradients (12 atoms, 540 k-points): 35 s on 4 vCPUs (AMD EPYC).", "Together these used 7.1 vCPU-minutes."]}}